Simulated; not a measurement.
{"material": "amorphous SiO₂/largely crystalline HfO₂ with an oxide layer of 75% Ta and 25% Dy", "family": "dipole layers between amorphous silica and largely crystalline hafnia", "design": {"dopant": "Dy", "codopant": "Ta", "share": 75}, "added_cations_1e14_per_cm2": {"Dy": 1.81, "Ta": 5.44}, "method": "Learned potentials made this structure. NEP89 quenched the two films, and PET-MAD relaxed them, and then, with every mass set to 25 u, melted the middle of the stack at 5000 K, held it at 3200 K for 4.5 ps, cooled it to 1400 K in 9 ps and then to 100 K, and relaxed it. r²SCAN in our DFT code at 500 eV (PAW, Γ point, dipole correction) then relaxed it for up to 12 steps, towards 0.12 eV/Å. Atoms tagged 0 stayed where the potentials put them, and those tagged 2 moved as one body. The undoped stacks' and crystalline oxides' values were calculated beforehand in our DFT code, with the same PAW files. A threshold shift is the vacuum step of a blank, which is the same stack with a layer of HfO₂, less this stack's. The learned potential is poor for open 4f shells, so it melted Y in place of Dy, and only the DFT relaxation tells the two apart. There Dy is trivalent, with its 4f electrons held in the core, so their levels are left out of the gap.", "check_against_measurements": "This method missed its check: for six elements, differences between mean shifts were 0.32 V off, where 0.25 was allowed and predicting no change gives 0.44. That supports a large change's direction, and not its size. The other quantities are unchecked. Measured with Dy alone, in other stacks: about −0.25 V from a 1 nm cap, of which an unknown share reached the interface (Van Elshocht et al., Journal of Vacuum Science and Technology B 27, 209, 2009).", "limits": "There is no silicon channel, gate metal or fixed charge, and the layer was put at the interface by hand. The potentials have no explicit long-range electrostatics. PET-MAD's energies favour large dipoles more than r²SCAN's do, so it probably exaggerates differences between layers. The slab's free faces can set its gap. The melt's height is fixed by an assumed volume for each oxide, which the added thickness mostly repeats.", "note": "This is one small glass. Its step scatters from glass to glass by 0.6 to 1.2 V, depending on the layer, so only the mean of many is a prediction. A state's shares are as our DFT code divides it among the atoms, and another division would give other shares.", "caution": "Some of these results are doubtful; see the notes after them.", "zero_of_the_shifts": "The blank only adds HfO₂ to HfO₂, which should shift nothing, yet its vacuum step lies 0.26 ± 0.05 V from that of the stack with no layer, for an unknown cause. So the zero of these shifts is unsure by about that much, and those from the blank were mostly more negative than the measured ones. This layer's mean shift is negative from the blank and positive from the stack with no layer, so the calculation doesn't show which way it moves a threshold.", "threshold_shift_of_all_cells_V": {"mean": -0.129, "standard_error": 0.079, "cells": 127, "mean_from_the_stack_with_no_layer": 0.136}, "r2SCAN": {"vacuum_step_hafnia_less_silica_eV": -0.067, "slab_gap_eV": 3.499, "highest_filled_state_shares": {"O": 0.95, "Si": 0.0, "Hf": 0.05, "Ta": 0.0, "Dy": 0.0}, "lowest_empty_state_shares": {"O": 0.37, "Si": 0.01, "Hf": 0.04, "Ta": 0.58, "Dy": 0.01}, "threshold_shift_V": -1.394, "largest_force_left_eV_per_angstrom": 0.114, "dopants": {"Dy": {"effective_coordination_number": 4.49, "oxygen_bond_angstrom": 2.252, "share_of_its_oxygens_on_Si": 0.78, "share_of_its_oxygens_on_Hf": 0.22}, "Ta": {"effective_coordination_number": 4.9, "oxygen_bond_angstrom": 1.936, "share_of_its_oxygens_on_Si": 0.17, "share_of_its_oxygens_on_Hf": 0.57}}, "Si_O_Si_bridges": 42, "oxygens_on_one_Si": 12, "O_O_bonds": 0}, "structure_from_the_learned_potentials": {"cell_angstrom": [10.5, 10.5, 30.0], "elements": "O Si O O O O O O O O O O O Si Si Si O O Si Si O O O O Si Si O Si Si O Si O Si O O O O Si O Si Si O O O Si O O O O O Si O O O O O O O Si O Si O Si O O Si Si Si Si O O O Hf O O Hf Hf O O O O O O O O O O O O Hf O O O Hf O Hf O O O O O O Hf O Hf O O Hf Hf Hf O O Hf O O O Hf Hf O O O O Hf O Hf Hf O Hf O Hf O Hf O O Hf Hf O O O Hf O O O Hf Ta O O Dy O Ta O O Ta O O O Ta O O O O O O Ta O O O O Dy Ta", "tags": "01100111000100001100110111110001100100111000001010010110000111100011001111121122222111212221111211212221112211212222112211212122112221122211121211111111111111111111111111", "positions_angstrom": [[9.02, 7.674, 6.237], [8.112, 8.291, 15.434], [3.551, 7.056, 10.868], [6.569, 7.898, 8.847], [5.704, 0.952, 7.889], [2.023, 9.57, 13.063], [10.004, 5.637, 12.487], [1.219, 3.53, 11.577], [7.184, 9.766, 6.299], [5.627, 4.313, 5.671], [6.888, 3.154, 7.556], [3.736, 3.052, 11.63], [9.786, 10.264, 6.197], [10.114, 6.482, 6.575], [3.222, 9.884, 6.517], [6.782, 3.162, 5.927], [7.493, 7.682, 14.044], [10.498, 1.124, 17.301], [4.653, 4.762, 6.937], [9.652, 3.538, 6.212], [5.565, 8.671, 11.734], [1.145, 6.278, 10.77], [3.261, 10.345, 8.069], [5.779, 2.731, 9.948], [4.959, 7.156, 11.645], [2.491, 6.24, 9.915], [1.793, 9.951, 10.416], [0.657, 6.839, 12.186], [9.175, 4.836, 8.834], [6.327, 1.685, 5.437], [5.993, 0.391, 6.365], [7.099, 10.123, 10.192], [0.968, 9.74, 11.83], [0.166, 2.249, 6.07], [3.303, 5.57, 6.512], [1.733, 6.947, 13.377], [5.41, 5.811, 7.902], [2.508, 6.942, 6.929], [10.41, 0.413, 12.108], [5.182, 2.387, 11.413], [7.758, 8.78, 9.546], [2.224, 7.022, 8.522], [3.272, 8.268, 6.437], [9.987, 6.098, 8.167], [8.67, 9.215, 6.728], [1.891, 0.118, 5.896], [8.294, 7.838, 10.741], [4.352, 3.371, 7.773], [5.147, 0.783, 11.588], [10.084, 5.055, 5.765], [0.534, 0.724, 6.599], [9.656, 4.336, 10.257], [1.067, 7.062, 6.218], [8.372, 6.879, 16.22], [5.912, 6.186, 10.662], [8.748, 9.251, 8.349], [8.274, 3.358, 5.356], [9.363, 3.619, 7.795], [5.638, 2.512, 8.362], [2.49, 1.908, 9.702], [6.312, 10.138, 11.613], [3.917, 8.193, 14.321], [10.212, 4.092, 11.731], [4.597, 10.316, 5.797], [0.81, 0.624, 8.229], [6.348, 6.304, 9.102], [2.504, 3.261, 10.602], [2.366, 8.326, 14.081], [2.168, 0.381, 9.119], [7.698, 5.417, 9.098], [7.382, 0.095, 12.74], [2.794, 4.642, 9.748], [7.706, 2.765, 19.092], [9.278, 4.179, 15.754], [7.469, 8.593, 20.985], [1.971, 0.712, 24.212], [2.096, 9.345, 20.219], [5.651, 8.761, 18.692], [3.72, 7.111, 24.643], [3.72, 9.918, 24.584], [7.219, 9.92, 24.592], [7.222, 1.861, 24.642], [3.72, 4.669, 24.589], [7.656, 4.576, 18.115], [10.445, 8.628, 20.922], [2.1, 0.59, 15.783], [8.96, 4.715, 22.636], [6.346, 1.19, 19.466], [8.969, 7.437, 22.828], [8.97, 0.715, 24.214], [5.469, 9.963, 22.63], [3.254, 3.561, 16.414], [3.923, 3.311, 20.961], [5.509, 7.778, 20.318], [8.351, 9.821, 18.736], [1.971, 5.963, 24.216], [7.109, 3.428, 20.894], [4.437, 6.046, 19.603], [8.959, 9.964, 22.63], [0.201, 8.897, 17.499], [7.218, 4.671, 24.597], [5.469, 4.715, 22.635], [5.472, 0.714, 24.216], [5.42, 6.402, 12.984], [5.522, 4.597, 20.526], [3.717, 8.293, 21.04], [3.72, 1.859, 24.642], [0.221, 3.3, 23.116], [4.36, 1.696, 19.591], [8.789, 6.904, 20.69], [1.968, 4.711, 22.634], [3.419, 0.311, 20.457], [3.722, 8.549, 23.113], [1.971, 2.184, 22.824], [5.47, 7.436, 22.83], [1.968, 9.96, 22.629], [1.603, 5.23, 20.633], [9.229, 10.236, 20.42], [0.218, 9.919, 24.582], [0.221, 7.111, 24.642], [9.351, 9.307, 15.175], [2.568, 9.147, 18.296], [0.221, 8.548, 23.112], [10.035, 1.254, 14.91], [7.22, 3.304, 23.119], [6.637, 10.239, 17.882], [7.222, 7.113, 24.644], [3.721, 3.3, 23.116], [0.632, 3.404, 20.872], [0.65, 2.284, 19.224], [0.222, 1.86, 24.641], [8.969, 5.965, 24.219], [5.473, 2.187, 22.83], [0.686, 0.363, 19.968], [8.974, 1.231, 13.193], [5.471, 5.964, 24.22], [8.97, 2.188, 22.828], [0.219, 4.669, 24.587], [6.834, 9.01, 16.148], [3.607, 4.824, 17.928], [5.109, 3.615, 18.697], [1.97, 7.434, 22.826], [3.414, 6.593, 16.901], [7.22, 8.554, 23.116], [0.389, 10.093, 16.14], [9.093, 6.688, 18.812], [9.164, 1.735, 19.945], [5.419, 7.017, 15.134], [7.715, 1.713, 17.226], [1.783, 7.535, 17.572], [6.09, 3.108, 12.565], [10.469, 5.99, 21.093], [9.148, 5.523, 17.315], [4.786, 0.845, 17.51], [1.591, 8.525, 15.503], [4.75, 1.919, 15.029], [6.06, 3.071, 14.47], [2.6, 1.853, 18.35], [9.25, 3.079, 12.497], [9.814, 3.382, 18.042], [6.848, 6.183, 20.642], [5.879, 4.739, 15.185], [7.737, 2.271, 14.719], [3.389, 1.681, 16.557], [1.8, 6.998, 19.378], [1.98, 4.309, 18.865], [0.508, 6.124, 17.107], [0.113, 8.329, 11.904], [7.737, 6.557, 12.267], [9.236, 2.402, 16.324]]}, "structure_after_r2SCAN": {"cell_angstrom": [10.5, 10.5, 30.0], "elements": "O Si O O O O O O O O O O O Si Si Si O O Si Si O O O O Si Si O Si Si O Si O Si O O O O Si O Si Si O O O Si O O O O O Si O O O O O O O Si O Si O Si O O Si Si Si Si O O O Hf O O Hf Hf O O O O O O O O O O O O Hf O O O Hf O Hf O O O O O O Hf O Hf O O Hf Hf Hf O O Hf O O O Hf Hf O O O O Hf O Hf Hf O Hf O Hf O Hf O O Hf Hf O O O Hf O O O Hf Ta O O Dy O Ta O O Ta O O O Ta O O O O O O Ta O O O O Dy Ta", "tags": "01100111000100001100110111110001100100111000001010010110000111100011001111121122222111212221111211212221112211212222112211212122112221122211121211111111111111111111111111", "positions_angstrom": [[9.02, 7.674, 6.237], [8.271, 8.121, 15.361], [3.562, 7.057, 10.892], [6.569, 7.898, 8.847], [5.704, 0.952, 7.889], [2.067, 9.516, 13.021], [10.047, 5.595, 12.469], [1.26, 3.52, 11.538], [7.184, 9.766, 6.299], [5.627, 4.313, 5.671], [6.888, 3.154, 7.556], [3.781, 3.023, 11.622], [9.786, 10.264, 6.197], [10.114, 6.482, 6.575], [3.222, 9.884, 6.517], [6.782, 3.162, 5.927], [7.636, 7.546, 13.972], [10.689, 0.964, 17.24], [4.653, 4.762, 6.937], [9.652, 3.538, 6.212], [5.602, 8.644, 11.738], [1.155, 6.246, 10.732], [3.261, 10.345, 8.069], [5.798, 2.719, 9.941], [4.979, 7.136, 11.677], [2.524, 6.237, 9.92], [1.822, 9.923, 10.388], [0.678, 6.806, 12.153], [9.175, 4.836, 8.834], [6.327, 1.685, 5.437], [5.993, 0.391, 6.365], [7.137, 10.095, 10.211], [1.004, 9.701, 11.804], [0.166, 2.249, 6.07], [3.303, 5.57, 6.512], [1.785, 6.891, 13.309], [5.41, 5.811, 7.902], [2.508, 6.942, 6.929], [10.457, 0.382, 12.056], [5.238, 2.371, 11.426], [7.774, 8.753, 9.557], [2.224, 7.022, 8.522], [3.272, 8.268, 6.437], [9.987, 6.098, 8.167], [8.67, 9.215, 6.728], [1.891, 0.118, 5.896], [8.323, 7.776, 10.712], [4.352, 3.371, 7.773], [5.206, 0.768, 11.598], [10.084, 5.055, 5.765], [0.534, 0.724, 6.599], [9.65, 4.328, 10.255], [1.067, 7.062, 6.218], [8.614, 6.722, 16.12], [5.894, 6.17, 10.641], [8.748, 9.251, 8.349], [8.274, 3.358, 5.356], [9.363, 3.619, 7.795], [5.638, 2.512, 8.362], [2.52, 1.904, 9.681], [6.355, 10.105, 11.636], [4.034, 8.1, 14.13], [10.252, 4.062, 11.714], [4.597, 10.316, 5.797], [0.81, 0.624, 8.229], [6.348, 6.304, 9.102], [2.559, 3.255, 10.592], [2.471, 8.252, 13.989], [2.168, 0.381, 9.119], [7.698, 5.417, 9.098], [7.441, 0.045, 12.752], [2.857, 4.643, 9.746], [7.911, 2.583, 19.025], [9.516, 4.042, 15.67], [7.729, 8.435, 20.914], [2.229, 0.505, 24.147], [2.359, 9.203, 20.186], [5.874, 8.6, 18.654], [3.978, 6.904, 24.579], [3.978, 9.711, 24.52], [7.477, 9.713, 24.527], [7.48, 1.655, 24.578], [3.978, 4.462, 24.525], [7.914, 4.381, 18.007], [10.669, 8.427, 20.84], [2.266, 0.454, 15.709], [9.218, 4.508, 22.571], [6.55, 1.015, 19.394], [9.227, 7.23, 22.763], [9.227, 0.508, 24.15], [5.727, 9.756, 22.566], [3.494, 3.396, 16.39], [4.18, 3.138, 20.894], [5.778, 7.62, 20.282], [8.57, 9.662, 18.659], [2.228, 5.756, 24.152], [7.359, 3.25, 20.824], [4.723, 5.896, 19.533], [9.217, 9.757, 22.565], [0.438, 8.741, 17.463], [7.476, 4.464, 24.533], [5.727, 4.508, 22.57], [5.729, 0.507, 24.151], [5.507, 6.319, 12.959], [5.79, 4.444, 20.478], [3.974, 8.131, 20.972], [3.978, 1.652, 24.577], [0.479, 3.093, 23.051], [4.569, 1.56, 19.512], [9.068, 6.738, 20.612], [2.226, 4.504, 22.569], [3.653, 0.175, 20.401], [3.98, 8.342, 23.048], [2.229, 1.978, 22.76], [5.728, 7.229, 22.766], [2.226, 9.753, 22.564], [1.873, 5.014, 20.566], [9.451, 10.05, 20.36], [0.476, 9.712, 24.517], [0.479, 6.904, 24.577], [9.503, 9.155, 15.149], [2.804, 8.982, 18.257], [0.479, 8.341, 23.047], [10.16, 1.113, 14.846], [7.478, 3.098, 23.054], [6.85, 10.069, 17.833], [7.48, 6.906, 24.58], [3.979, 3.093, 23.051], [0.904, 3.191, 20.797], [0.868, 2.079, 19.158], [0.48, 1.653, 24.576], [9.227, 5.758, 24.154], [5.731, 1.98, 22.765], [0.906, 0.176, 19.918], [9.044, 1.184, 13.178], [5.729, 5.757, 24.155], [9.228, 1.981, 22.763], [0.477, 4.462, 24.522], [6.979, 8.805, 16.094], [3.901, 4.701, 17.854], [5.382, 3.466, 18.638], [2.228, 7.227, 22.762], [3.675, 6.479, 16.793], [7.478, 8.347, 23.051], [0.56, 9.933, 16.098], [9.29, 6.539, 18.714], [9.38, 1.548, 19.857], [5.493, 6.955, 15.118], [7.93, 1.535, 17.161], [2.017, 7.382, 17.522], [6.173, 3.103, 12.545], [10.714, 5.758, 20.962], [9.39, 5.383, 17.227], [5.01, 0.69, 17.41], [1.784, 8.402, 15.45], [4.921, 1.791, 14.929], [6.187, 3.016, 14.457], [2.808, 1.658, 18.284], [9.307, 3.032, 12.47], [10.085, 3.225, 17.969], [7.125, 6.012, 20.596], [5.985, 4.679, 15.191], [7.87, 2.228, 14.693], [3.583, 1.513, 16.491], [2.073, 6.776, 19.291], [2.316, 4.131, 18.803], [0.756, 5.968, 17.031], [0.146, 8.297, 11.865], [7.753, 6.428, 12.203], [9.439, 2.277, 16.282]]}, "notes_on_the_results": {"known_limit": "Where our DFT code holds a lanthanide's 4f shell in the core, it uses pslibrary's PAW files with an added f projector. That projector was set by agreement with VASP, so a repeat in VASP isn't wholly independent. "}, "run_times": ["melt and quench of 2 cells with the learned potential PET-MAD, 64 runs (170 atoms): 2,599 to 6,915 s each on 4 vCPUs (AMD EPYC, Intel Xeon).", "r²SCAN relaxation in our DFT code, 128 runs (170 atoms): 125 to 1,267 s each on 16 vCPUs (AMD EPYC, Intel Xeon).", "HSE06 single point in our DFT code, 4 runs (170 atoms): 543 to 1,200 s each on 16 vCPUs (AMD EPYC, Intel Xeon)."]}